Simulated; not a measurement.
{"formula": "CrFe2Rh2", "space_group": "C2/c", "property": "plasma frequency and Fermi velocity", "method": {"name": "r²SCAN", "program": "The DFT code and BoltzTraP2 26.3.1", "known_error": "In our tests on 28 metals, its plasma frequencies missed the measured ones by 13% in the median and were mostly too high, most of all in the magnets Fe and FeSn, at 1.7 and 2.6 times the measured."}, "notes": ["BoltzTraP2 interpolated the bands from 1146 irreducible k-points. The sums over the Fermi surface are at 300 K, without spin–orbit coupling. The plasma frequency is Drude's, unscreened. All electrons are taken to have one mean free path λ, which isn't calculated. Correlations that make electrons heavier are left out.", "These are the figures of the magnetic order that is given, and can change much with that order.", "The remaining notes are on the crystal's structure and ground state.", "r²SCAN puts the magnetic metals Cr, Fe and Co too low in energy beside many of their compounds, so one that has been made can seem unstable, most of all where that element is among its competing phases.", "r²SCAN can give a metal moments that are too large, or that the real one lacks, and can choose the wrong order."], "values": {"plasma_frequency_eV": 3.23, "rms_fermi_velocity_1e5_m_per_s": 2.92, "resistivity_times_mean_free_path_1e-16_ohm_m2": 16.2, "lowest_plasma_frequency_eV": 2.98, "highest_plasma_frequency_eV": 3.56, "resistivity_times_mean_free_path_along_best_axis_1e-16_ohm_m2": 13.7, "resistivity_times_mean_free_path_along_worst_axis_1e-16_ohm_m2": 19.0, "spin_polarisation_of_current_percent": 47}, "structure": {"cell": {"a": 8.904, "b": 4.655, "c": 6.907, "beta": 112.8}, "sites": [["Cr", "4e", 0, 0.1667, 0.25], ["Fe", "8f", 0.1028, 0.3439, 0.9516], ["Rh", "8f", 0.1945, 0.1628, 0.6501]], "relaxed_in": "r²SCAN", "starting_structure": "a calculated one from the Alexandria database"}, "ground_state": {"method": "r²SCAN", "program": "dft", "energy_above_hull_meV_per_atom": 111, "magnetic_order": "ferrimagnetic"}, "notes_on_the_results": {"notes": ["The plasma frequency is 3.56 eV at 5° from [10−1], 3.12 at 21° from [101] and 2.98 along b, with a root mean square of 3.23.", "The resistivity times λ is 13.7 × 10⁻¹⁶ Ω m² at 8° from [10−1], 16.8 at 20° from the normal to the ab plane and 19.0 along b, with a harmonic mean of 16.2.", "The mean plasma frequency is 2.76 eV for the majority spin and 1.67 eV for the minority spin, which add in squares. In these sums the two spins have 0.22 and 0.39 states per eV and atom, with root-mean-square velocities of 4.14 and 1.89 × 10⁵ m/s. With one relaxation time, the current's spin polarisation is 47%, in favour of the majority spin."]}, "run_times": {"this_property": ["r²SCAN single point with band energies, 7 runs (10 atoms, 756 k-points, spin-polarised): from 33 s (bands at 152 k-points) to 55 s (bands at 428 k-points) on 16 vCPUs (AMD EPYC), summing to 4.8 min.", "BoltzTraP2, band interpolation and Boltzmann transport, 3 runs (10 atoms, 13 bands): from 7 s (152 irreducible k-points) to 12 s (1,146 irreducible k-points) on 4 vCPUs (AMD EPYC), summing to 27 s.", "Together these used 79 vCPU-minutes."]}}